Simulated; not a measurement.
{"formula": "BaBe2Si2O7", "space_group": "Pmn2_1", "property": "band gap", "method": {"name": "HSE06, without phonons or spin–orbit coupling, but for the values that name the coupling", "program": "dft"}, "notes": ["Coordinates of k are in the reciprocal axes of the conventional cell."], "values": {"band_gap_eV": 7.64, "gap_type": "indirect", "valence_top_at": "zone-boundary point k = (0.5, 0.5, 0.5)", "conduction_bottom_at": "Γ", "least_direct_gap_eV": 7.98, "least_direct_gap_at": "Γ", "band_gap_with_spin_orbit_eV": 7.64}, "structure": {"cell": {"a": 11.648, "b": 4.918, "c": 4.675}, "sites": [["Ba", "2a", 0, 0.2027, 0], ["Be", "4b", 0.2491, 0.8308, 0.007], ["Si", "4b", 0.1285, 0.675, 0.5209], ["O", "2a", 0, 0.7751, 0.4093], ["O", "4b", 0.133, 0.7302, 0.8603], ["O", "4b", 0.1394, 0.3553, 0.4522], ["O", "4b", 0.2231, 0.8663, 0.3579]], "relaxed_in": "r²SCAN", "starting_structure": "a measured one from the Crystallography Open Database"}, "ground_state": {"method": "r²SCAN", "program": "dft", "energy_above_hull_meV_per_atom": 0, "band_gap_eV": 6.62, "magnetic_order": "none"}, "notes_on_the_results": {"notes": ["Spin–orbit coupling doesn't change the gap in r²SCAN on this structure, and so is taken not to change HSE06's."], "on_the_method": {"known_error": "In our tests on 19 crystals other than halides to which it gave over 6 eV, HSE06 missed the measured gap, mostly an edge of absorption, by 0.65 eV on average, and was usually too narrow."}}, "run_times": {"this_property": ["HSE06 single point with band energies (24 atoms, 18 k-points, bands at 7 k-points): 22 s on 16 vCPUs (AMD EPYC).", "r²SCAN+SOC single point with band energies (24 atoms, 32 k-points, with a search for the band edges over many further k-points): 73 s on 16 vCPUs (AMD EPYC).", "Together these used 25 vCPU-minutes.", "Of these, the runs added for a study of the band edges with spin–orbit coupling (methods run: r²SCAN+SOC) used 19 vCPU-minutes.", "A calculation may also rest on runs that weren't added for it."]}}